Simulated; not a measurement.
{"formula": "Y6CrGe2S14", "space_group": "P1", "property": "relaxed structure and formation energy", "method": {"name": "r²SCAN", "program": "dft", "known_error": "On compounds other than oxides and halides in our tests, it missed measured formation enthalpies by 0.06 eV per atom and volumes by 1.6% on average. Its competing phases and elements may have used one too. Put on one zero, their energies agreed within 0.13 meV per atom in nine of ten, but about one magnetic run in fifty ended in another state."}, "notes": ["The hull is built from a list of measured and predicted phases of these elements, in the same method. Most of those were relaxed by a learned potential and then loosely by DFT, which in a few left the potential's cell as it was.", "In our tests the cohesive energies of 22 transition metals missed by 0.4 eV per atom on average, and a compound carries its elements' errors in proportion.", "A label such as Y1 counts that element's sites, in the structure's order.", "Its gap is called direct or indirect in the zone of the magnetic cell, which is twice as large as the crystal's primitive cell and folds its bands.", "r²SCAN can choose the wrong magnetic order, or give one to a crystal that really has none."], "caution": "Some of these results are doubtful; see the notes after them.", "values": {"formation_energy_eV_per_atom": -1.76, "energy_above_hull_meV_per_atom": 16, "cohesive_energy_eV_per_atom": 5.12, "band_gap_eV": 0.62, "gap_is_direct": false, "least_direct_gap_eV": 0.67, "density_g_per_cm3": 4.03, "volume_Å3_per_atom": 21.15, "magnetic_order": "antiferromagnetic", "kind_of_order_is_decided_in_this_method": true, "net_moment_μB_per_formula_unit": 0.0, "dimensions_of_bonding": 3, "is_polar": true, "nearest_neighbours_Å": {"Ge–S": 2.19, "Cr–S": 2.46, "Y–S": 2.68}, "neighbours": {"Y1, Y2 and Y6": "8 S (7 at 2.69 to 3.08 and 1 at 3.44 to 3.52 Å) and 1 Cr at 3.29 Å [more S from 3.99 Å]", "Y3": "8 S (7 at 2.72 to 2.99 and 1 at 3.43 Å) [1 more S at 3.94 Å]", "Y4 and Y5": "8 S at 2.68 to 3.38 Å [more S from 4.04 Å]", "Cr": "6 S at 2.46 to 2.73 Å and 3 Y at 3.29 Å [CrS₆ octahedron, uneven bonds, angles 86 to 93°]", "Ge1 and Ge2": "4 S at 2.19 to 2.23 Å [GeS₄ tetrahedron, angles 103 to 116°]", "S1, S2, S3 and S8": "1 Cr at 2.47 to 2.73 Å and 4 Y (3 at 2.68 to 2.84 and 1 at 3.35 to 3.44 Å)", "S4, S5, S6, S7, S11, S12, S13 and S14": "1 Ge at 2.19 to 2.23 Å and 3 Y at 2.80 to 3.08 Å", "S9 and S10": "1 Cr at 2.46 to 2.47 Å and 4 Y (3 at 2.71 to 2.79 and 1 at 3.51 to 3.52 Å)"}, "shortest_distances_of_other_pairs_Å": {"Y–Ge": 3.61}, "lowest_mixture_of_other_formulas": [{"formula": "Y2S3", "space_group": "Ia-3", "share_of_atoms": 0.652, "formation_energy_eV_per_atom": -2.408, "structure_is_by_analogy": true}, {"formula": "GeS2", "space_group": "P2_1/c", "share_of_atoms": 0.228, "formation_energy_eV_per_atom": -0.402, "structure_is_from": "the Materials Project"}, {"formula": "Cr2S3", "space_group": "R-3", "share_of_atoms": 0.109, "formation_energy_eV_per_atom": -1.044, "structure_is_from": "the Materials Project"}, {"formula": "Ge", "share_of_atoms": 0.011}], "energy_above_that_mixture_meV_per_atom": 16}, "structure": {"cell": {"a": 5.897, "b": 9.684, "c": 9.783, "alpha": 60.57, "beta": 89.49, "gamma": 89.98}, "sites": [["Y", "1a", 0, 0, 0], ["Y", "1a", 0.0007, 0.5028, 0.9211], ["Y", "1a", 0.492, 0.6438, 0.1419], ["Y", "1a", 0.4914, 0.7239, 0.5634], ["Y", "1a", 0.4941, 0.2177, 0.64], ["Y", "1a", 0.9953, 0.0859, 0.414], ["Cr", "1a", 0.8036, 0.865, 0.7743], ["Ge", "1a", 0.4229, 0.1938, 0.1124], ["Ge", "1a", 0.9138, 0.5305, 0.4463], ["S", "1a", 0.0387, 0.1076, 0.6816], ["S", "1a", 0.0411, 0.7663, 0.6316], ["S", "1a", 0.0559, 0.7067, 0.0396], ["S", "1a", 0.2629, 0.9568, 0.2553], ["S", "1a", 0.2636, 0.3434, 0.1999], ["S", "1a", 0.2673, 0.2852, 0.8769], ["S", "1a", 0.2864, 0.5266, 0.4508], ["S", "1a", 0.5565, 0.0167, 0.52], ["S", "1a", 0.5723, 0.9601, 0.923], ["S", "1a", 0.5731, 0.6222, 0.8788], ["S", "1a", 0.7563, 0.3838, 0.3554], ["S", "1a", 0.756, 0.7674, 0.3046], ["S", "1a", 0.7545, 0.4383, 0.6818], ["S", "1a", 0.7948, 0.1974, 0.1097]], "relaxed_in": "r²SCAN", "before_relaxation": {"source": "a calculated one from the Materials Project", "space_group": "P1", "cell": {"a": 5.792, "b": 9.83, "c": 9.879, "alpha": 60.38, "beta": 89.73, "gamma": 89.83}, "sites": [["Y", "1a", 0, 0, 0], ["Y", "1a", 0.0006, 0.5153, 0.9039], ["Y", "1a", 0.4967, 0.6459, 0.1308], ["Y", "1a", 0.4991, 0.743, 0.5464], ["Y", "1a", 0.5018, 0.2255, 0.6424], ["Y", "1a", 0.9977, 0.1011, 0.4117], ["Cr", "1a", 0.7854, 0.8731, 0.7684], ["Ge", "1a", 0.4225, 0.2041, 0.1058], ["Ge", "1a", 0.9166, 0.5397, 0.4379], ["S", "1a", 0.0158, 0.1157, 0.6829], ["S", "1a", 0.0196, 0.7827, 0.6168], ["S", "1a", 0.0333, 0.7117, 0.027], ["S", "1a", 0.2592, 0.9687, 0.2549], ["S", "1a", 0.2597, 0.3585, 0.1865], ["S", "1a", 0.2629, 0.2891, 0.8711], ["S", "1a", 0.2971, 0.537, 0.441], ["S", "1a", 0.5401, 0.03, 0.5186], ["S", "1a", 0.5518, 0.9633, 0.9233], ["S", "1a", 0.5541, 0.632, 0.8637], ["S", "1a", 0.7543, 0.3884, 0.3537], ["S", "1a", 0.7544, 0.775, 0.2901], ["S", "1a", 0.7547, 0.4543, 0.6728], ["S", "1a", 0.8027, 0.2067, 0.104]]}}, "notes_on_the_results": {"notes": ["DFT reaches this structure both by itself and after a learned potential has taken the relaxation's first steps. No distortion of lower symmetry was looked for, except any that an order of spins or orbitals brings, so the crystal may be unstable against one.", "Through its 8 S, each Y shares faces with 2 Y and 1 Cr, edges with 4 Y and 1 Ge, and corners with 6 Y, 1 Cr and 2 Ge. Through its 6 S, Cr shares faces with 6 Y, and corners with 6 Y. Through its 4 S, each Ge shares edges with 3 Y, and corners with 6 Y.", "The formation energy is relative to hcp Y (ferromagnetic in r²SCAN, unlike the real metal; the moments lower that metal by about 40 meV per Y atom), antiferromagnetic bcc Cr, diamond Ge and orthorhombic S₈.", "The Y₂S₃ in the mixture lies 9 meV per atom below a measured form, which is in space group P2_1/m (COD 4030479).", "No other structure of this formula was found to lie lower.", "Without a U, the gap in r²SCAN of a compound with moments on an open d shell can be several times too narrow."]}, "run_times": {"relaxation_and_ground_state": ["The learned potential PET-OMat, first guess at the structure, which DFT may not use (23 atoms): 12 s on 4 vCPUs (AMD EPYC).", "r²SCAN single point, 16 runs (spin-polarised): from 16 s (23 atoms, 24 k-points) to 97 s (46 atoms, 48 k-points) on 16 vCPUs (AMD EPYC), summing to 11 min.", "r²SCAN relaxation, 3 runs (23 atoms, spin-polarised): from 34 s (24 k-points, 5 steps) to 1.8 min (45 k-points, 9 steps) on 16 vCPUs (AMD EPYC), summing to 3.3 min.", "r²SCAN single point with band energies, 3 runs (46 atoms, 48 k-points, spin-polarised): from 2.1 min (bands at 30 k-points) to 5.3 min (bands at 125 k-points) on 16 vCPUs (AMD EPYC), summing to 12 min.", "Together these used 7.0 vCPU-hours."]}}